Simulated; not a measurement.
{"formula": "Cu2MnSn3S8", "space_group": "R-3m", "property": "electric field gradients and quadrupole couplings", "method": {"name": "r²SCAN", "program": "dft", "known_error": "In our tests on 74 crystals, none a known magnet or with a U, 83 quadrupole couplings lay typically 10% from the measured ones, but small ones can be far off, and in four salts with nearly degenerate d orbitals Fe's Mössbauer splittings were mostly 1.6 to 3 times too large."}, "notes": ["The gradients are for atoms at rest. Vzz is the tensor's principal value of largest size. A coupling is the size of eQVzz/h, for the isotope's tabulated quadrupole moment Q (Stone, IAEA, INDC(NDS)-0833, 2021). A site's number counts its element's sites in the structure's order.", "Spin–orbit coupling is left out, which can move the gradients at and beside Sn. In our tests it moved some heavy elements' by next to nothing, and Bi's in Bi₂Se₃ by over half.", "The gradients are those of the magnetic state, whose order, uneven filling of the orbitals or slight distortion can give a site a gradient or an asymmetry that the structure's symmetry forbids. Where it makes a site's atoms differ, the largest is given. An NQR line leaves out the hyperfine field of that order, which would split it.", "The remaining notes are on the crystal's structure and ground state.", "r²SCAN can give a metal moments that are too large, or that the real one lacks, and can choose the wrong order."], "caution": "Some of these results are doubtful; see the notes after them.", "structure": {"cell": {"a": 7.406, "c": 17.94}, "sites": [["Cu", "6c", 0, 0, 0.3879], ["Mn", "3a", 0, 0, 0], ["Sn", "9d", 0.5, 0, 0.5], ["S", "6c", 0, 0, 0.251], ["S", "18h", 0.1604, 0.8396, 0.0844]], "relaxed_in": "r²SCAN", "starting_structure": "a calculated one from the Materials Project"}, "values": {"sites": {"Cu": {"Vzz_1e21_V_per_m2": 0.5, "asymmetry": 0.03, "Vzz_axis": "along c (towards a neighbouring S)", "isotope": "63Cu", "quadrupole_coupling_size_MHz": 2.68, "highest_NQR_line_MHz": 1.34}, "Mn": {"Vzz_1e21_V_per_m2": 0.14, "asymmetry": 0.41, "isotope": "55Mn", "quadrupole_coupling_size_MHz": 1.14, "highest_NQR_line_MHz": 0.331}, "Sn": {"Vzz_1e21_V_per_m2": 4.85, "asymmetry": 0.04}, "S1": {"Vzz_1e21_V_per_m2": -0.55, "asymmetry": 0.12, "isotope": "33S", "quadrupole_coupling_size_MHz": 0.921, "highest_NQR_line_MHz": 0.462}, "S2": {"Vzz_1e21_V_per_m2": -8.06, "asymmetry": 0.28, "isotope": "33S", "quadrupole_coupling_size_MHz": 13.5, "highest_NQR_line_MHz": 6.84}}}, "ground_state": {"method": "r²SCAN", "program": "dft", "energy_above_hull_meV_per_atom": 0, "magnetic_order": "antiferromagnetic"}, "notes_on_the_results": {"notes": ["By Löwdin's projections, Cu's d orbitals hold 9.76 electrons, and dxy + dx²−y² − (dxz + dyz)/2 − dz² is −0.06, with z along the axis of Vzz. These counts move charge from anions to cations, so they compare only between sites with like neighbours, and to about 0.03 electron. A positive imbalance makes Vzz more positive, but uneven p orbitals, which aren't counted, often outweigh it.", "At Mn, Sn, S1 and S2, a coarser mesh of k-points may change the gradient by up to a quarter, or by 0.04 × 10²¹ V/m² where it is small.", "The remaining notes are on the crystal's structure and ground state.", "The ground state's bands, in r²SCAN, touch or overlap only slightly, and that functional can close a real gap."]}, "run_times": {"this_property": ["r²SCAN single point with electric field gradients, 2 runs (28 atoms, spin-polarised): 41 s (96 k-points) and 63 s (200 k-points) on 16 vCPUs (AMD EPYC).", "r²SCAN single point (28 atoms, 216 k-points, spin-polarised): 90 s on 16 vCPUs (AMD EPYC).", "Together these used 52 vCPU-minutes."]}}